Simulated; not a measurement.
{"formula": "Cu7Ag", "space_group": "P4/mmm", "property": "shifts of the vibrations at Γ with pressure", "method": {"name": "harmonic modes at Γ, from force constants by perturbation theory in r²SCAN, in cells with 2% less and more volume, with the shape and atoms relaxed", "program": "The DFT code, with our own scripts for the modes and their slopes", "known_error": "In our only test on a metal, Sb, the slope was nearly twice the measured one, while in 14 insulators without moments, half of 62 measured slopes, all under 10 cm⁻¹ per GPa, were met within 0.4."}, "notes": ["A Grüneisen parameter is −d ln ν/d ln V, and a slope is that times the frequency over the bulk modulus, both at zero pressure and 0 K.", "In our tests, two codes' Grüneisen parameters differed by up to 0.15 for lines above 170 cm⁻¹, and mostly by up to 0.4 for those from 90 to 150, and none under 90 was compared. For a line near 90 cm⁻¹ that pressure softens fast, they were −5.9 and −4.4.", "In our tests on 20 non-magnetic metals in r²SCAN, 1.5 times the k-points along each axis changed the highest line's Grüneisen parameter by 3% or less in 18, and by 10 and 14% in the other two.", "The k-points can move a metal's low modes far: in our tests a denser mesh raised one by half in one metal, and made a large imaginary one real in another."], "caution": "Some of these results are doubtful; see the notes after them.", "values": {"highest_mode_slope_cm-1_per_GPa": 3.6, "highest_mode_gruneisen_parameter": 2.2, "least_gruneisen_parameter_of_modes_from_50_cm-1": 2.02, "modes": [{"frequency_cm-1": 65, "symmetry": "Eu", "allowed_in": "infrared", "gruneisen_parameter": 2.5, "slope_cm-1_per_GPa": 1.1, "kinetic_energy_and_motion": "Ag 58%, Cu 42%"}, {"frequency_cm-1": 68, "symmetry": "Eg", "allowed_in": "Raman", "gruneisen_parameter": 2.4, "slope_cm-1_per_GPa": 1.1, "kinetic_energy_and_motion": "Cu 100%"}, {"frequency_cm-1": 94, "symmetry": "A2u", "allowed_in": "infrared", "gruneisen_parameter": 2.3, "slope_cm-1_per_GPa": 1.4, "kinetic_energy_and_motion": "Cu 59%, Ag 41%"}, {"frequency_cm-1": 100, "symmetry": "A1g", "allowed_in": "Raman", "gruneisen_parameter": 2.5, "slope_cm-1_per_GPa": 1.6, "kinetic_energy_and_motion": "Cu 100%"}, {"frequency_cm-1": 112, "symmetry": "Eu", "allowed_in": "infrared", "gruneisen_parameter": 2.4, "slope_cm-1_per_GPa": 1.8, "kinetic_energy_and_motion": "Cu 79%, Ag 21%"}, {"frequency_cm-1": 136, "symmetry": "Eg", "allowed_in": "Raman", "gruneisen_parameter": 2.1, "slope_cm-1_per_GPa": 1.9, "kinetic_energy_and_motion": "Cu 100%"}, {"frequency_cm-1": 164, "symmetry": "Eu", "allowed_in": "infrared", "gruneisen_parameter": 2.1, "slope_cm-1_per_GPa": 2.3, "kinetic_energy_and_motion": "Cu 98%"}, {"frequency_cm-1": 165, "symmetry": "A2u", "allowed_in": "infrared", "gruneisen_parameter": 2.6, "slope_cm-1_per_GPa": 2.8, "kinetic_energy_and_motion": "Cu 69%, Ag 31%"}, {"frequency_cm-1": 181, "symmetry": "A1g", "allowed_in": "Raman", "gruneisen_parameter": 2.29, "slope_cm-1_per_GPa": 2.8, "kinetic_energy_and_motion": "Cu 100%"}, {"frequency_cm-1": 184, "symmetry": "Eg", "allowed_in": "Raman", "gruneisen_parameter": 2.02, "slope_cm-1_per_GPa": 2.5, "kinetic_energy_and_motion": "Cu 100%"}, {"frequency_cm-1": 198, "symmetry": "Eu", "allowed_in": "infrared", "gruneisen_parameter": 2.02, "slope_cm-1_per_GPa": 2.7, "kinetic_energy_and_motion": "Cu 100%"}, {"frequency_cm-1": 216, "symmetry": "A2u", "allowed_in": "infrared", "gruneisen_parameter": 2.36, "slope_cm-1_per_GPa": 3.4, "kinetic_energy_and_motion": "Cu 92%"}, {"frequency_cm-1": 236, "symmetry": "A1g", "allowed_in": "Raman", "gruneisen_parameter": 2.17, "slope_cm-1_per_GPa": 3.4, "kinetic_energy_and_motion": "Cu 100%"}, {"frequency_cm-1": 249, "symmetry": "A2u", "allowed_in": "infrared", "gruneisen_parameter": 2.2, "slope_cm-1_per_GPa": 3.6, "kinetic_energy_and_motion": "Cu 100%"}], "bulk_modulus_GPa": 150, "percent_change_of_axes_for_1_percent_of_volume": {"a": 0.29, "c": 0.42}}, "structure": {"cell": {"a": 2.639, "c": 14.022}, "sites": [["Cu", "1a", 0, 0, 0], ["Cu", "2g", 0, 0, 0.238], ["Cu", "2h", 0.5, 0.5, 0.119], ["Cu", "2h", 0.5, 0.5, 0.3568], ["Ag", "1b", 0, 0, 0.5]], "relaxed_in": "r²SCAN", "starting_structure": "a calculated one from the Open Quantum Materials Database"}, "ground_state": {"method": "r²SCAN", "program": "dft", "energy_above_hull_meV_per_atom": 50, "magnetic_order": "none"}, "notes_on_the_results": {"notes": ["If it's really a metal, free electrons largely hide the infrared lines.", "A separate calculation of its harmonic spectrum, by frozen waves, found no imaginary mode at its own wavevectors."]}, "run_times": {"this_property": ["r²SCAN relaxation in a fixed cell, 7 runs (8 atoms, 900 k-points): from 9 s (1 step) to 17 s (3 steps) on 16 vCPUs (Intel Xeon), summing to 82 s.", "r²SCAN DFPT Γ-point phonons with their ground state, 3 runs (8 atoms, 900 k-points): 9.7 to 13 min each on 16 vCPUs (Intel Xeon), summing to 35 min.", "Together these used 9.7 vCPU-hours."]}}